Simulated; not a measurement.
{"formula": "RbY2InSe4", "space_group": "P-6m2", "property": "band gap", "method": {"name": "HSE06, without phonons or spin–orbit coupling, but for the values that name the coupling", "program": "dft", "known_error": "In our tests on 150 semiconductors to which it gave 1 to 4 eV, HSE06 missed the measured gap by 0.3 eV on average, and was up to about 1 eV too narrow in ionic ones."}, "values": {"band_gap_eV": 1.94, "gap_type": "indirect", "valence_top_at": "A", "conduction_bottom_at": "M", "least_direct_gap_eV": 2.86, "least_direct_gap_at": "L", "band_gap_with_spin_orbit_eV": 1.91}, "structure": {"cell": {"a": 4.146, "c": 15.624}, "sites": [["Rb", "1a", 0, 0, 0], ["Y", "2h", "1/3", "2/3", 0.2549], ["In", "1f", "2/3", "1/3", 0.5], ["Se", "2g", 0, 0, 0.357], ["Se", "2i", "2/3", "1/3", 0.1536]], "relaxed_in": "r²SCAN+rVV10", "starting_structure": "a calculated one from the Open Quantum Materials Database"}, "ground_state": {"method": "r²SCAN+rVV10", "program": "dft", "energy_above_hull_meV_per_atom": 20, "band_gap_eV": 1.56, "magnetic_order": "none"}, "notes_on_the_results": {"notes": ["The gap with spin–orbit coupling is HSE06's, less the 0.03 eV that the coupling takes from the gap in r²SCAN on this structure."]}, "run_times": {"this_property": ["HSE06 single point with band energies (8 atoms, 72 k-points, bands at 2 k-points): 23 s on 16 vCPUs (AMD EPYC).", "r²SCAN single point, 2 runs (8 atoms): 12 s (72 k-points) and 12 s (243 k-points) on 4 vCPUs (Intel Xeon).", "r²SCAN single point with band energies, 2 runs (8 atoms, 72 k-points): 23 s (bands at 48 k-points) and 26 s (bands at 43 k-points) on 4 vCPUs (Intel Xeon).", "r²SCAN+SOC single point with band energies (8 atoms, 72 k-points, with a search for the band edges over many further k-points): 46 s on 16 vCPUs (Intel Xeon).", "Together these used 23 vCPU-minutes.", "Of these, the runs added for a study of the band edges with spin–orbit coupling (methods run: r²SCAN, r²SCAN+SOC) used 17 vCPU-minutes.", "A calculation may also rest on runs that weren't added for it."]}}